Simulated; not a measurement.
{"formula": "MnFe2B4", "space_group": "Immm", "property": "surface energy and work function", "of": {"face": "(0 1 1)", "terminations": ["Mn, with B at 0.41 Å beneath it as cut", "B, with Fe at 0.50 Å beneath it as cut"]}, "method": {"name": "r²SCAN on a slab", "program": "dft", "known_error": "In our r²SCAN tests on four faces of Fe and Ni, work functions were 0.25 to 1.0 eV too low, and Fe's mean surface energy matched measurement; other magnets' are untested."}, "notes": ["The slab was started in the crystal's magnetic order, and no other was tried at the face.", "The surface stress is rough: in our test on one face of a metal, it went from 0.8 to 1.9 N/m with the mesh and the thickness.", "The moments are sizes, for each element's outermost atoms, however deep those lie. Each is within a sphere whose radius is about 0.4 of its atom's shortest bond, so a change in that bond at the face changes the value by that alone.", "The slab's two sides differ, so its energy and stress are their means, and any pair of numbers is in the order of the terminations.", "The slab is bare and stoichiometric. A learned potential (PET-OMat) chose its cut and starting positions, from which r²SCAN relaxed it, with its middle held. A reconstruction may have been missed, and no other thickness was tried.", "The remaining notes are on the crystal's structure and ground state.", "r²SCAN puts the magnetic metals Cr, Fe and Co too low in energy beside many of their compounds, so one that has been made can seem unstable, most of all where that element is among its competing phases.", "r²SCAN can give a metal moments that are too large, or that the real one lacks, and can choose the wrong order."], "caution": "The crystal's structure or ground state is in some doubt; see the notes after the results.", "structure": {"cell": {"a": 2.916, "b": 2.962, "c": 12.841}, "sites": [["Mn", "2a", 0, 0, 0], ["Fe", "4j", 0.5, 0, 0.3146], ["B", "4i", 0, 0, 0.4327], ["B", "4j", 0.5, 0, 0.1422]], "relaxed_in": "r²SCAN", "starting_structure": "a calculated one from the Alexandria database", "slab": {"atoms": 56, "thickness_A": 11.5, "surface_cell": {"a": 5.83, "b": 6.74, "gamma": 77.8}}}, "values": {"mean_surface_energy_J_per_m2": 2.99, "work_function_eV": [4.37, 5.07], "mean_tensile_surface_stress_averaged_over_directions_N_per_m": 2.3, "outer_atoms_move_out_from_slab_middle_A": [{"Mn": -0.1}, {"B": -0.27}], "moment_within_spheres_of_topmost_atoms_μB": [{"Mn": 3.09, "Fe": 2.32}, {"Mn": 2.5, "Fe": 1.93}], "their_moment_within_spheres_in_the_crystal_μB": [{"Mn": 2.41, "Fe": 2.06}, {"Mn": 2.41, "Fe": 2.06}]}, "ground_state": {"method": "r²SCAN", "program": "dft", "energy_above_hull_meV_per_atom": 31, "magnetic_order": "antiferromagnetic"}, "notes_on_the_results": {"notes": ["The cut breaks 31.2 Mn–B (2.25 to 2.34 Å), 20.8 Fe–B (2.14 to 2.16 Å), 10.4 B–B (1.77 Å), 10.4 Fe–Fe (2.63 to 2.70 Å), 10.4 Mn–Fe (2.80 Å) and 5.2 Mn–Mn (2.96 Å) bonds per nm², for the two new faces together.", "Another cut of this face gives 2.93 J/m².", "The remaining notes are on the crystal's structure and ground state.", "In its magnetic order, a distortion strains the crystal by up to 0.3% and shifts atoms by up to 0.03 Å, which is averaged out in the structure that is given."]}, "run_times": {"this_property": ["The learned potential PET-OMat, first guess at the structure, which DFT may not use (14 atoms): 10 s on 4 vCPUs (AMD EPYC).", "The learned potential PET-OMat, screening and relaxations of candidate slabs, 4 runs: from 60 s (at most 96 atoms, 1 face) to 2.9 min (at most 96 atoms, 11 faces) on 16 vCPUs (AMD EPYC), summing to 7.5 min.", "r²SCAN relaxation in a fixed cell (84 atoms, 25 k-points, spin-polarised, cell with vacuum, 6 steps): 2.4 min on 16 vCPUs (Intel Xeon).", "r²SCAN single point, 2 runs (spin-polarised): 68 s (14 atoms, 1,617 k-points) and 3.6 min (84 atoms, 49 k-points, cell with vacuum) on 16 vCPUs.", "r²SCAN relaxation in a fixed cell, 3 runs (spin-polarised, cell with vacuum): from 36 s (28 atoms, 91 k-points, 5 steps) to 4.9 min (56 atoms, 42 k-points, 9 steps) on 16 vCPUs, summing to 7.2 min.", "r²SCAN single point, 5 runs (spin-polarised): from 35 s (28 atoms, 190 k-points, cell with vacuum) to 11 min (56 atoms, 90 k-points, cell with vacuum) on 16 vCPUs, summing to 20 min.", "Together these used 11 vCPU-hours.", "These runs were for 4 cuts of its faces together."]}}